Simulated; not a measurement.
{"formula": "LaZrGa", "space_group": "P4/nmm", "property": "electric field gradients and quadrupole couplings", "method": {"name": "r²SCAN", "program": "dft", "known_error": "In our tests on 74 crystals, none a known magnet or with a U, 83 quadrupole couplings lay typically 10% from the measured ones, but small ones can be far off, and in four salts with nearly degenerate d orbitals Fe's Mössbauer splittings were mostly 1.6 to 3 times too large."}, "notes": ["The gradients are for atoms at rest. Vzz is the tensor's principal value of largest size. A coupling is the size of eQVzz/h, for the isotope's tabulated quadrupole moment Q (Stone, IAEA, INDC(NDS)-0833, 2021).", "The gradients are those of the magnetic state, whose order, uneven filling of the orbitals or slight distortion can give a site a gradient or an asymmetry that the structure's symmetry forbids. Where it makes a site's atoms differ, the largest is given. An NQR line leaves out the hyperfine field of that order, which would split it.", "The remaining notes are on the crystal's structure and ground state.", "r²SCAN can give a metal moments that are too large, or that the real one lacks, and can choose the wrong order."], "caution": "Some of these results are doubtful; see the notes after them.", "values": {"sites": {"La": {"Vzz_1e21_V_per_m2": 6.75, "asymmetry": 0.0, "isotope": "139La", "quadrupole_coupling_size_MHz": 33.6, "highest_NQR_line_MHz": 7.21}, "Zr": {"Vzz_1e21_V_per_m2": -0.76, "asymmetry": 0.0, "isotope": "91Zr", "quadrupole_coupling_size_MHz": 3.25, "highest_NQR_line_MHz": 0.974}, "Ga": {"Vzz_1e21_V_per_m2": 1.66, "asymmetry": 0.0, "Vzz_axis": "along c", "isotope": "69Ga", "quadrupole_coupling_size_MHz": 6.87, "highest_NQR_line_MHz": 3.43}}}, "structure": {"origin_choice": 2, "cell": {"a": 4.431, "c": 8.048}, "sites": [["La", "2c", 0.25, 0.25, 0.3514], ["Zr", "2a", 0.75, 0.25, 0], ["Ga", "2c", 0.25, 0.25, 0.7687]], "relaxed_in": "r²SCAN", "starting_structure": "a calculated one from the Alexandria database"}, "ground_state": {"method": "r²SCAN", "program": "dft", "energy_above_hull_meV_per_atom": 66, "magnetic_order": "antiferromagnetic"}, "notes_on_the_results": {"notes": ["By Löwdin's projections, Ga's p orbital along the axis of Vzz holds 0.86 electrons, and the two across it 0.86 each on average. These counts move charge from anions to cations, so they compare only between sites with like neighbours, and to about 0.03 electron. In our tests an imbalance of under 0.2 electron followed the gradient poorly.", "At La and Zr, a coarser mesh of k-points may change the gradient by up to a quarter, or by 0.04 × 10²¹ V/m² where it is small."]}, "run_times": {"this_property": ["r²SCAN single point with electric field gradients, 2 runs (12 atoms, spin-polarised): 26 s (363 k-points) and 50 s (588 k-points) on 16 vCPUs (AMD EPYC).", "r²SCAN single point (12 atoms, 288 k-points, spin-polarised): 53 s on 16 vCPUs (AMD EPYC).", "Together these used 34 vCPU-minutes."]}}